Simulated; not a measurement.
{"series": "Selective deposition: a molecule's loss from a layer of BuPO₃H₂ [butylphosphonic acid] on wurtzite CoO(0001) with 5.7 bridging OH per nm² (a model of cobalt's native oxide), by each co-reactant", "what_changes": "the co-reactant", "about": "These values are gathered from the members' own records, and the series may have further members that aren't given here. A pair of members is compared in the methods that have both. The methods disagree on it if two put it in opposite orders, each by more than any stated margin, and it's otherwise too close to tell if one is within that margin. Signs are counted likewise. A percentage is null where the mean size is within the margin. Agreement between methods doesn't show that they're right.", "quantities": [{"quantity": "the energy of the fastest reaction's top, from the reactants, in eV", "methods_and_checks": ["Each member is the first loss from one small, full layer, of a molecule from its better-held half (or of the nearest pairs, for a disulfide). A molecule's going back as it came is left out of the losses by heat. Which sorts were searched depends on what lies near those molecules, such as a proton of the face's, so a difference between members may be their packings' doing. A lower path, or another reaction altogether, may exist. Plane-wave PAW DFT on slabs in the DFT code. Learned potentials proposed the structures, r²SCAN+rVV10 converged them, and any other method is a single point on those. Energies have no zero-point terms. The fastest of the searched reactions is taken for each member, by transition-state theory at 250 °C and 10 Pa, so its sort can change along the series. No rate can exceed the gas's collisions with a site. A star marks what is bound to the surface, and an amorphous face is one small patch, whose sites may not be typical. A product can fall back until its by-product leaves, or until a further step uses it up, which is assumed to take a second. An H atom that splits off an arriving molecule on a metal is assumed not to return. This method's transition states missed our check against measurements: r²SCAN+rVV10 put 18 of 19, mostly of small molecules on silicon and metals, lower against the gas than experiments do, and was off by 0.38 eV on average (76% of their mean size, or 3.7 decades in a rate at 250 °C), and rev-vdW-DF2 by 0.30 eV (59%). A second check judged r²SCAN+rVV10's mean errors by pass marks that we fixed beforehand. Its measurements are mostly of small molecules, and its desorptions mostly of weakly bound ones, near 200 K. The 55 free-energy barriers to desorption from metals were 22% off, mostly too high, which passes, but is no better than guessing one value for all (rev-vdW-DF2 was 30% off, mostly too low, and misses). Without Au and Ag r²SCAN+rVV10's error is 32%, which would miss. The 31 on bare oxides and graphite were 18% off, which passes (rev-vdW-DF2 was 29% off, and misses). The 20 prefactors of desorption were 1.5 decades off, mostly too high, which only just passes, but is no better than guessing one value for all. The 16 free-energy barriers to a first reaction on metals were 26% off, mostly too low, which misses (rev-vdW-DF2 was 26% off, mostly too low, and misses). The 14 free-energy barriers to a layer's decomposition on metals were 51% off, mostly too high, which misses, and is no better than guessing one value for all (rev-vdW-DF2 was 50% off, and misses). The worst was four times too high, in a perfect layer that left its fragments no free site, and 3 more layers gave no value. The 10 chances that a precursor reacts at a collision were 4.2 decades off, too high in 8, which misses, and is no better than guessing one value for all (rev-vdW-DF2 was 4.0 decades off, too high in 8, and misses). About half of those references are our estimates from the dose that saturates a face, whereas the calculation is for its best site. The 12 chances that H₂ or CH₄ reacts at a collision with a metal were 1.6 decades off, too high in 12, which passes (rev-vdW-DF2 was 1.0 decades off, too high in 10, and passes). The 43 full layers' densities were 27% off, which misses. On metals the outcome was right for 42 of 43 molecules that react on heating, and 18 of 27 that leave whole, which misses. Another 5 of its slowest cases hadn't ended. No rate was checked for a precursor of Mo, Ru or Hf, on a native oxide, or for any precursor on a layer. These are calculated steps on ideal slabs, and no forecast of whether or where a film grows, even where the methods agree. A rule that we built on such steps called 22 of 50 published cases of selective deposition rightly (44%), where always saying “no selectivity” gets 25. On the cobalt oxide, rev-vdW-DF2 and optB88-vdW nearly close the slab's gap (to 0.1 and 0.2 eV, against 0.9 in r²SCAN+rVV10 and 2.6 in HSE06-D3(BJ)), so their values there deserve less trust. For two layers' loss by heat they put the products 0.4 to 1.1 eV (18 to 36%) below r²SCAN+rVV10's, where HSE06-D3(BJ) put them 0.3 eV above."], "members": [{"member": "H₂O [water]", "note": "C₄H₉O₃P* + H* + H₂O → BuPO₃H₂ + OH*. Its top has no imaginary vibration among the atoms that were moved, so it's very flat, or needs more of the face to move. Its saddle is that of one stage of the reaction, and wasn't joined to the reactants and the product, so a higher one may lie on the way. Where a top has no imaginary vibration, its softest one is taken as the reaction's. In r²SCAN+rVV10 its products lie 1.35 eV above that top, which can matter more to its rate. The face has rearranged under the bound molecule, in that 2 of its Co–O bonds parted. The binding includes that, and no barrier to it was searched for. The layer is crowded, in that its weakest molecule gains 0.6 eV less than a lone one in r²SCAN+rVV10. Any one molecule's loss can relieve that, so a fast loss may only thin the layer.", "r²SCAN+rVV10": 0.69, "rev-vdW-DF2": 0.75, "optB88-vdW": 0.7, "HSE06-D3(BJ)": 0.86}]}, {"quantity": "the fastest reaction's barrier from the bound molecule, in eV"}, {"quantity": "the fastest reaction's effective free-energy barrier G at 250 °C and 10 Pa, in eV, such that its rate for a site is (kT/h) exp(−G/kT)"}]}